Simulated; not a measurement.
{"formula": "La4ZrSn3", "space_group": "I4/mcm", "property": "electric field gradients and quadrupole couplings", "method": {"name": "r²SCAN", "program": "dft", "known_error": "In our tests on 74 crystals, none a known magnet or with a U, 83 quadrupole couplings lay typically 10% from the measured ones, but small ones can be far off, and in four salts with nearly degenerate d orbitals Fe's Mössbauer splittings were mostly 1.6 to 3 times too large."}, "notes": ["The gradients are for atoms at rest. Vzz is the tensor's principal value of largest size. A coupling is the size of eQVzz/h, for the isotope's tabulated quadrupole moment Q (Stone, IAEA, INDC(NDS)-0833, 2021). A site's number counts its element's sites in the structure's order.", "Spin–orbit coupling is left out, which can move the gradients at and beside Sn. In our tests it moved some heavy elements' by next to nothing, and Bi's in Bi₂Se₃ by over half.", "The gradients are those of the magnetic state, whose order, uneven filling of the orbitals or slight distortion can give a site a gradient or an asymmetry that the structure's symmetry forbids. Where it makes a site's atoms differ, the largest is given. An NQR line leaves out the hyperfine field of that order, which would split it.", "The remaining notes are on the crystal's structure and ground state.", "r²SCAN can give a metal moments that are too large, or that the real one lacks, and can choose the wrong order."], "caution": "Some of these results are doubtful; see the notes after them.", "structure": {"cell": {"a": 12.465, "c": 6.228}, "sites": [["La", "16k", 0.09, 0.2257, 0], ["Zr", "4b", 0, 0.5, 0.25], ["Sn", "4a", 0, 0, 0.25], ["Sn", "8h", 0.1485, 0.6485, 0]], "relaxed_in": "r²SCAN", "starting_structure": "a guess, made by putting other elements into another crystal's structure, and relaxing or resizing it with learned potentials"}, "values": {"sites": {"La": {"Vzz_1e21_V_per_m2": 14.6, "asymmetry": 0.73, "Vzz_axis": "at right angles to c (towards a neighbouring La)", "isotope": "139La", "quadrupole_coupling_size_MHz": 72.7, "highest_NQR_line_MHz": 14.7}, "Zr": {"Vzz_1e21_V_per_m2": -2.51, "asymmetry": 0.0, "isotope": "91Zr", "quadrupole_coupling_size_MHz": 10.7, "highest_NQR_line_MHz": 3.2}, "Sn1": {"Vzz_1e21_V_per_m2": 19.9, "asymmetry": 0.0}, "Sn2": {"Vzz_1e21_V_per_m2": 4.28, "asymmetry": 0.95}}}, "ground_state": {"method": "r²SCAN", "program": "dft", "energy_above_hull_meV_per_atom": 4, "magnetic_order": "ferromagnetic"}, "notes_on_the_results": {"notes": ["At Zr, Sn1 and Sn2, a coarser mesh of k-points may change the gradient by up to a quarter, or by 0.04 × 10²¹ V/m² where it is small.", "Where the asymmetry is near 1, Vzz's sign and axis say little."]}, "run_times": {"this_property": ["r²SCAN single point with electric field gradients, 2 runs (16 atoms, spin-polarised): 79 s (180 k-points) and 12 min (375 k-points) on 16 vCPUs (AMD EPYC)."]}}